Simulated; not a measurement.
{"formula": "Li2Ag2Cl5", "space_group": "Ima2", "property": "band gap", "method": {"name": "HSE06, without phonons or spin–orbit coupling", "program": "dft", "known_error": "In our tests HSE06 closed several narrow gaps, of up to 0.3 eV, and an optical one of 0.75 eV. A zero can also be false where the real crystal has a lower symmetry."}, "notes": ["The calculation keeps the crystal's symmetry, so it could miss a gap that needs orbitals or charges to order, or atoms to pair."], "caution": "The crystal's structure or ground state is in some doubt; see the notes after the results.", "structure": {"cell": {"a": 18.481, "b": 6.303, "c": 7.23}, "sites": [["Li", "8c", 0.1319, 0.0166, 0], ["Ag", "4a", 0, 0, 0.3432], ["Ag", "4b", 0.25, 0.5033, 0.8682], ["Cl", "4b", 0.25, 0.6225, 0.4855], ["Cl", "8c", 0.0458, 0.7499, 0.5909], ["Cl", "8c", 0.132, 0.1839, 0.3053]], "relaxed_in": "r²SCAN", "starting_structure": "a calculated one from the Alexandria database"}, "values": {"band_gap_eV": 0.0}, "ground_state": {"method": "r²SCAN", "program": "dft", "energy_above_hull_meV_per_atom": 68, "band_gap_eV": 0.0, "magnetic_order": "none"}, "notes_on_the_results": {"notes": ["The remaining notes are on the crystal's structure and ground state.", "By the formula's charges, there are holes on its Ag or its anions, which r²SCAN may spread too far. So the real crystal may have moments or a gap, as most other salts with such holes do in our calculations."]}, "run_times": {"this_property": ["HSE06 single point with band energies (18 atoms, 48 k-points, bands at 5 k-points): 67 s on 32 vCPUs (Intel Xeon).", "HSE06 single point (18 atoms, 48 k-points): 40 s on 32 vCPUs (Intel Xeon).", "Together these used 57 vCPU-minutes."]}}